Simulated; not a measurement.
{"material": "amorphous SiO₂/largely crystalline HfO₂ with an oxide layer of 50% Be and 50% P", "family": "dipole layers between amorphous silica and largely crystalline hafnia", "design": {"dopant": "Be", "codopant": "P", "share": 50}, "added_cations_1e14_per_cm2": {"Be": 3.63, "P": 3.63}, "method": "Learned potentials made this structure. NEP89 quenched the two films, and PET-MAD relaxed them, and then, with every mass set to 25 u, melted the middle of the stack at 5000 K, held it at 3200 K for 4.5 ps, cooled it to 1400 K in 9 ps and then to 100 K, and relaxed it. r²SCAN at 500 eV (PAW, Γ point, dipole correction) then relaxed it for up to 12 steps, towards 0.12 eV/Å. Atoms tagged 0 stayed where the potentials put them, and those tagged 2 moved as one body. The undoped stacks' and crystalline oxides' values were calculated beforehand in the DFT code, with the same PAW files. A threshold shift is the vacuum step of a blank, which is the same stack with a layer of HfO₂, less this stack's. In trials with P alone, no chain of bonds joined the silica to the hafnia in 3 of 16 cells. The shift of such a cell is that of two separate faces with the oxide between them, and not of a bonded gate stack.", "check_against_measurements": "This method missed its check: for six elements, differences between mean shifts were 0.32 V off, where 0.25 was allowed and predicting no change gives 0.44. That supports a large change's direction, and not its size. The other quantities are unchecked. No measured shift was compared for Be. No measured shift was compared for P.", "limits": "There is no silicon channel, gate metal or fixed charge, and the layer was put at the interface by hand. The potentials have no explicit long-range electrostatics. PET-MAD's energies favour large dipoles more than r²SCAN's do, so it probably exaggerates differences between layers. The slab's free faces can set its gap. The melt's height is fixed by an assumed volume for each oxide, which the added thickness mostly repeats.", "note": "This is one small glass. Its step scatters from glass to glass by 0.6 to 1.2 V, depending on the layer, so only the mean of many is a prediction. A state's shares are as the DFT code divides it among the atoms, and another division would give other shares.", "zero_of_the_shifts": "The blank only adds HfO₂ to HfO₂, which should shift nothing, yet its vacuum step lies 0.26 ± 0.05 V from that of the stack with no layer, for an unknown cause. So the zero of these shifts is unsure by about that much, and those from the blank were mostly more negative than the measured ones. This layer's mean shift is negative from the blank and positive from the stack with no layer, so the calculation doesn't show which way it moves a threshold.", "threshold_shift_of_all_cells_V": {"mean": -0.254, "standard_error": 0.106, "cells": 126, "mean_from_the_stack_with_no_layer": 0.026}, "r2SCAN": {"vacuum_step_hafnia_less_silica_eV": -0.539, "slab_gap_eV": 4.457, "highest_filled_state_shares": {"O": 0.95, "Si": 0.0, "Hf": 0.05, "P": 0.0, "Be": 0.0}, "lowest_empty_state_shares": {"O": 0.38, "Si": 0.0, "Hf": 0.61, "P": 0.0, "Be": 0.0}, "threshold_shift_V": -0.878, "largest_force_left_eV_per_angstrom": 0.037, "dopants": {"Be": {"effective_coordination_number": 3.21, "oxygen_bond_angstrom": 1.558, "share_of_its_oxygens_on_Si": 0.17, "share_of_its_oxygens_on_Hf": 0.58}, "P": {"effective_coordination_number": 3.96, "oxygen_bond_angstrom": 1.535, "share_of_its_oxygens_on_Si": 0.19, "share_of_its_oxygens_on_Hf": 0.56}}, "Si_O_Si_bridges": 45, "oxygens_on_one_Si": 6, "O_O_bonds": 0}, "structure_from_the_learned_potentials": {"cell_angstrom": [10.5, 10.5, 29.0], "elements": "O O O O O O Si O O O O O Si Si O O Si O O Si O O Si Si O O O Si O Si Si O O O O O Si O O O Si O O Si Si Si O Si Si Si Si Si O O Si Si O O O O O Si O O Si O O O O O O O Hf O Hf Hf O Hf Hf Hf O Hf O O O O O O O Hf Hf O Hf Hf O O O O Hf O O O Hf O O O O Hf O O O O O Hf O O O Hf Hf Hf O Hf O O O Hf Hf O O O O O O O O O O Hf Hf O O O Hf O P P O O O Be O O O O O O P O Be O O Be P O O Be", "tags": "1101110100001111010000111111010101100110101000101111100111111001100000012111212122221221212121112122112121121112211121111222212211221222212111221111111111111111111111", "positions_angstrom": [[8.648, 3.65, 11.389], [2.594, 9.917, 12.742], [5.738, 10.232, 6.28], [4.608, 5.768, 11.152], [4.19, 6.226, 15.364], [4.485, 0.953, 10.608], [6.43, 6.566, 7.509], [10.214, 5.809, 11.585], [1.25, 0.537, 7.394], [0.655, 1.933, 5.273], [3.642, 8.702, 6.719], [6.142, 5.999, 9.03], [4.814, 2.013, 11.782], [5.097, 6.78, 10.008], [10.058, 1.349, 9.07], [5.254, 9.551, 12.877], [0.728, 7.141, 7.91], [2.209, 1.748, 9.484], [9.621, 7.134, 5.363], [8.644, 1.46, 8.248], [10.139, 5.967, 7.667], [3.02, 0.403, 5.601], [3.484, 4.81, 11.779], [9.913, 0.346, 12.186], [7.751, 8.316, 12.428], [8.577, 0.945, 11.515], [8.18, 5.626, 13.144], [9.291, 4.742, 12.39], [0.461, 9.756, 5.168], [6.1, 8.31, 12.332], [0.999, 1.764, 8.43], [2.106, 5.186, 11.028], [2.16, 6.698, 7.257], [0.867, 7.126, 9.518], [6.386, 2.362, 11.676], [4.944, 6.432, 6.794], [1.363, 0.512, 5.777], [7.738, 2.288, 9.339], [8.255, 7.58, 14.965], [7.773, 0.113, 8.022], [3.33, 0.546, 9.58], [8.379, 9.39, 5.851], [5.953, 2.698, 17.869], [7.14, 9.61, 6.908], [4.124, 10.233, 6.658], [3.674, 7.267, 7.43], [4.339, 1.383, 13.2], [10.28, 2.947, 6.258], [1.071, 6.436, 10.965], [7.68, 7.092, 13.575], [1.823, 9.27, 11.479], [7.837, 2.313, 10.964], [10.029, 3.907, 13.567], [0.056, 8.493, 7.314], [9.87, 8.713, 5.862], [3.96, 10.325, 13.508], [0.312, 9.855, 11.31], [1.718, 7.68, 11.794], [3.896, 3.3, 11.498], [6.824, 5.547, 16.341], [0.336, 1.593, 12.665], [9.252, 5.818, 6.311], [8.962, 2.128, 6.796], [5.696, 8.046, 10.797], [0.111, 2.482, 14.001], [9.746, 4.379, 5.667], [3.961, 7.389, 9.025], [6.796, 8.162, 7.572], [7.65, 5.815, 6.716], [4.055, 0.388, 8.152], [0.745, 3.134, 7.574], [2.609, 9.687, 10.113], [5.241, 6.762, 22.302], [8.771, 7.033, 20.174], [2.163, 9.51, 16.985], [8.346, 5.723, 17.808], [5.24, 2.878, 23.775], [7.088, 8.431, 19.754], [3.49, 4.174, 23.405], [2.011, 2.814, 16.751], [1.741, 2.878, 23.778], [6.992, 9.425, 23.403], [10.491, 0.395, 22.017], [6.991, 2.924, 21.821], [9.999, 5.534, 16.226], [5.243, 8.13, 23.773], [5.24, 0.07, 23.827], [1.387, 2.638, 14.904], [3.489, 2.923, 21.82], [2.957, 4.932, 19.276], [3.491, 9.424, 23.403], [0.418, 9.53, 18.182], [6.988, 4.174, 23.405], [0.054, 3.159, 19.719], [6.184, 8.877, 15.89], [1.383, 4.512, 20.239], [3.491, 0.396, 22.013], [8.853, 9.872, 16.008], [8.739, 6.76, 22.303], [10.494, 8.174, 21.816], [6.015, 7.074, 13.425], [9.036, 1.677, 20.04], [10.491, 9.422, 23.404], [0.318, 2.128, 17.889], [3.492, 5.646, 22.016], [2.722, 9.806, 19.126], [5.155, 1.676, 20.184], [1.74, 6.76, 22.301], [0.789, 10.171, 15.481], [3.103, 3.128, 18.484], [8.803, 9.518, 19.537], [8.741, 8.129, 23.774], [8.74, 0.071, 23.832], [6.389, 3.271, 19.757], [7.844, 1.205, 17.501], [5.43, 9.45, 19.478], [10.492, 2.922, 21.823], [9.474, 0.572, 18.401], [10.467, 8.108, 19.684], [3.34, 1.223, 19.322], [1.411, 7.402, 16.471], [5.242, 1.511, 22.302], [3.492, 8.173, 21.818], [1.74, 5.32, 23.828], [5.24, 5.32, 23.83], [5.424, 7.134, 16.664], [1.741, 1.51, 22.305], [8.742, 2.879, 23.778], [5.461, 7.019, 20.272], [9.162, 4.221, 18.834], [8.737, 5.32, 23.831], [6.989, 5.646, 22.015], [1.645, 1.627, 20.215], [6.994, 8.174, 21.817], [1.74, 8.128, 23.772], [6.993, 0.398, 22.015], [1.742, 0.069, 23.83], [3.853, 8.188, 19.451], [10.49, 4.174, 23.407], [4.814, 4.43, 20.063], [1.928, 7.189, 19.948], [3.868, 8.463, 17.333], [8.743, 1.511, 22.306], [10.488, 5.646, 22.017], [0.646, 6.196, 16.976], [6.72, 1.956, 16.761], [7.312, 2.98, 15.805], [10.281, 6.721, 18.213], [1.622, 5.057, 17.482], [7.725, 8.787, 15.686], [3.288, 4.983, 13.408], [4.353, 6.26, 18.311], [9.59, 9.978, 13.583], [2.765, 0.98, 17.23], [3.831, 9.991, 15.086], [9.609, 1.507, 14.951], [9.871, 10.458, 15.035], [5.793, 0.985, 16.068], [6.623, 4.316, 15.441], [6.852, 5.089, 19.009], [3.464, 3.888, 15.73], [5.234, 10.089, 15.8], [4.121, 4.829, 14.735], [5.502, 4.303, 14.373], [7.139, 7.486, 17.967], [5.502, 5.725, 19.383]]}, "structure_after_r2SCAN": {"cell_angstrom": [10.5, 10.5, 29.0], "elements": "O O O O O O Si O O O O O Si Si O O Si O O Si O O Si Si O O O Si O Si Si O O O O O Si O O O Si O O Si Si Si O Si Si Si Si Si O O Si Si O O O O O Si O O Si O O O O O O O Hf O Hf Hf O Hf Hf Hf O Hf O O O O O O O Hf Hf O Hf Hf O O O O Hf O O O Hf O O O O Hf O O O O O Hf O O O Hf Hf Hf O Hf O O O Hf Hf O O O O O O O O O O Hf Hf O O O Hf O P P O O O Be O O O O O O P O Be O O Be P O O Be", "tags": "1101110100001111010000111111010101100110101000101111100111111001100000012111212122221221212121112122112121121112211121111222212211221222212111221111111111111111111111", "positions_angstrom": [[8.645, 4.014, 11.241], [2.619, 10.21, 12.841], [5.738, 10.232, 6.28], [4.744, 6.053, 11.239], [4.422, 6.715, 15.392], [4.561, 1.306, 10.51], [6.43, 6.566, 7.509], [10.253, 6.085, 11.532], [1.25, 0.537, 7.394], [0.655, 1.933, 5.273], [3.642, 8.702, 6.719], [6.142, 5.999, 9.03], [4.88, 2.33, 11.717], [5.181, 6.929, 9.984], [10.06, 1.335, 9.056], [5.233, 9.878, 12.664], [0.728, 7.141, 7.91], [2.22, 1.82, 9.458], [9.621, 7.134, 5.363], [8.644, 1.46, 8.248], [10.139, 5.967, 7.667], [3.02, 0.403, 5.601], [3.595, 5.136, 11.86], [10.105, 0.791, 12.19], [7.792, 8.741, 12.284], [8.727, 1.349, 11.581], [8.17, 6.04, 12.983], [9.254, 5.082, 12.299], [0.461, 9.756, 5.168], [6.147, 8.667, 12.163], [0.999, 1.764, 8.43], [2.203, 5.514, 11.154], [2.16, 6.698, 7.257], [0.933, 7.258, 9.494], [6.453, 2.657, 11.622], [4.944, 6.432, 6.794], [1.363, 0.512, 5.777], [7.785, 2.379, 9.306], [8.352, 8.009, 14.807], [7.773, 0.113, 8.022], [3.412, 0.698, 9.585], [8.379, 9.39, 5.851], [6.32, 3.273, 17.889], [7.14, 9.61, 6.908], [4.124, 10.233, 6.658], [3.674, 7.267, 7.43], [4.414, 1.704, 13.132], [10.28, 2.947, 6.258], [1.127, 6.709, 10.995], [7.733, 7.522, 13.441], [1.891, 9.572, 11.549], [7.905, 2.605, 10.919], [9.918, 4.263, 13.523], [0.056, 8.493, 7.314], [9.87, 8.713, 5.862], [4.045, 10.658, 13.47], [0.467, 10.305, 11.27], [1.656, 7.998, 11.823], [3.954, 3.625, 11.519], [7.068, 6.058, 16.363], [0.517, 2.048, 12.677], [9.252, 5.818, 6.311], [8.962, 2.128, 6.796], [5.801, 8.274, 10.628], [0.197, 2.952, 13.998], [9.746, 4.379, 5.667], [3.961, 7.389, 9.025], [6.796, 8.162, 7.572], [7.65, 5.815, 6.716], [4.055, 0.388, 8.152], [0.745, 3.134, 7.574], [2.8, 9.846, 10.233], [5.505, 7.457, 22.298], [9.032, 7.692, 20.161], [2.428, 10.123, 16.973], [8.596, 6.361, 17.807], [5.504, 3.573, 23.772], [7.356, 9.076, 19.737], [3.754, 4.869, 23.402], [2.202, 3.411, 16.724], [2.005, 3.573, 23.774], [7.256, 10.12, 23.399], [10.755, 1.09, 22.013], [7.255, 3.619, 21.817], [10.243, 6.228, 16.184], [5.507, 8.825, 23.77], [5.504, 0.765, 23.824], [1.435, 3.3, 14.908], [3.753, 3.618, 21.817], [3.205, 5.593, 19.237], [3.755, 10.119, 23.399], [0.684, 10.2, 18.204], [7.252, 4.869, 23.402], [0.324, 3.827, 19.723], [6.394, 9.403, 15.784], [1.643, 5.19, 20.221], [3.755, 1.091, 22.01], [9.089, 10.234, 15.944], [9.003, 7.455, 22.3], [10.758, 8.87, 21.813], [6.071, 7.495, 13.313], [9.26, 2.371, 20.033], [10.755, 10.117, 23.401], [0.544, 2.773, 17.9], [3.756, 6.342, 22.012], [3.014, 10.475, 19.099], [5.388, 2.357, 20.177], [2.004, 7.455, 22.297], [1.019, 10.722, 15.472], [3.315, 3.78, 18.447], [9.064, 10.178, 19.576], [9.005, 8.824, 23.77], [9.004, 0.766, 23.829], [6.644, 3.927, 19.766], [8.12, 1.672, 17.408], [5.714, 10.107, 19.478], [10.756, 3.617, 21.82], [9.73, 1.222, 18.438], [10.73, 8.767, 19.676], [3.582, 1.9, 19.298], [1.662, 8.071, 16.456], [5.506, 2.206, 22.299], [3.756, 8.868, 21.815], [2.005, 6.015, 23.825], [5.504, 6.015, 23.826], [5.678, 7.686, 16.652], [2.005, 2.205, 22.301], [9.006, 3.574, 23.774], [5.731, 7.678, 20.263], [9.457, 4.882, 18.795], [9.001, 6.015, 23.828], [7.253, 6.341, 22.012], [1.894, 2.287, 20.201], [7.258, 8.87, 21.814], [2.004, 8.824, 23.768], [7.257, 1.093, 22.011], [2.006, 0.764, 23.827], [4.13, 8.861, 19.444], [10.754, 4.869, 23.403], [5.052, 5.082, 20.028], [2.197, 7.867, 19.928], [4.161, 9.109, 17.322], [9.007, 2.206, 22.302], [10.752, 6.341, 22.014], [0.887, 6.867, 16.952], [6.965, 2.461, 16.754], [7.52, 3.446, 15.739], [10.532, 7.397, 18.189], [1.866, 5.732, 17.443], [7.923, 9.237, 15.567], [3.486, 5.406, 13.47], [4.625, 6.915, 18.308], [9.847, 10.382, 13.565], [2.976, 1.612, 17.182], [4.028, 10.447, 15.068], [9.752, 1.921, 14.93], [10.089, 10.89, 15.016], [5.946, 1.502, 16.173], [6.876, 4.823, 15.456], [7.126, 5.749, 19.046], [3.726, 4.359, 15.742], [5.425, 10.603, 15.807], [4.373, 5.319, 14.762], [5.751, 4.816, 14.385], [7.393, 8.123, 17.92], [5.755, 6.373, 19.391]]}, "run_times": ["melt and quench of 2 cells with the learned potential PET-MAD, 64 runs (166 atoms): 2,256 to 5,092 s each on 4 vCPUs (AMD EPYC, Intel Xeon).", "r²SCAN relaxation, 126 runs (166 atoms): 120 to 810 s each on 16 vCPUs (AMD EPYC, Intel Xeon).", "HSE06 single point, 4 runs (166 atoms): 592 to 668 s each on 16 vCPUs (AMD EPYC, Intel Xeon)."]}